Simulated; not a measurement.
{"formula": "Zr2TiPd4As4", "space_group": "Pm", "property": "band gap", "method": {"name": "HSE06, without phonons or spin–orbit coupling", "program": "dft", "known_error": "In our tests HSE06 closed several narrow gaps, of up to 0.3 eV, and an optical one of 0.75 eV. A zero can also be false where the real crystal has a lower symmetry."}, "structure": {"cell": {"a": 6.617, "b": 3.879, "c": 7.631, "beta": 90.72}, "sites": [["Zr", "1a", 0, 0, 0], ["Zr", "1a", 0.498, 0, 0.1384], ["Ti", "1b", 0.5742, 0.5, 0.5124], ["Pd", "1a", 0.4096, 0, 0.7595], ["Pd", "1a", 0.8961, 0, 0.3858], ["Pd", "1b", 0.1875, 0.5, 0.2659], ["Pd", "1b", 0.678, 0.5, 0.8821], ["As", "1a", 0.3018, 0, 0.4517], ["As", "1a", 0.804, 0, 0.6932], ["As", "1b", 0.2752, 0.5, 0.939], ["As", "1b", 0.7842, 0.5, 0.2039]], "relaxed_in": "r²SCAN", "starting_structure": "a calculated one from the Open Quantum Materials Database"}, "values": {"band_gap_eV": 0.0}, "ground_state": {"method": "r²SCAN", "program": "dft", "energy_above_hull_meV_per_atom": 18, "band_gap_eV": 0.0, "magnetic_order": "none"}, "notes_on_the_results": {"notes": ["The valence and conduction bands overlap, by at least 0.46 eV."]}, "run_times": {"this_property": ["HSE06 single point with band energies (11 atoms, 72 k-points, bands at 13 k-points): 50 s on 16 vCPUs (AMD EPYC)."]}}